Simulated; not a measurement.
{"material": "amorphous La₅₀Ta₅₀ oxide", "nominal_atomic_percent": {"La": 16.67, "O": 66.67, "Ta": 16.67}, "how_its_cells_were_made": "The learned potential PET-MAD-S 1.6 cooled 6 melts of about 102 atoms (starting temperature 4000 to 4400 K) at 87 to 97 K/ps, with its pressure corrected to DFT's, to 45% of their starting temperature, and then to 300 K in a few ps. VASP, in r²SCAN+rVV10 without spin, then relaxed each glass's atoms and volume at 0 K. Springs kept the hot anions from pairing. So fast a quench leaves more disorder than a real glass has, and the composition may really crystallise or unmix.", "cell": "Number 5 of 6. One cell's values scatter about the glass's.", "atoms_in_the_cell": {"La": 17, "O": 68, "Ta": 17}, "structure": {"method": "A learned potential's quench, last relaxed in r²SCAN+rVV10 by our DFT code.", "cubic_cell_side_angstrom": 11.402, "positions_angstrom": {"La": [[3.37, 5.74, 10.51], [8.71, 7.9, 7.72], [5.63, 10.31, 2.14], [10.9, 4.35, 5.72], [6.93, 10.49, 5.76], [10.88, 9.1, 0.27], [8.69, 1.79, 0.42], [1.91, 11.28, 2.31], [5.52, 5.76, 2.52], [11.1, 0.57, 9.06], [8.87, 3.93, 8.64], [3.6, 1.1, 10.47], [7.9, 6.58, 11.32], [10.52, 5.37, 2.36], [3.02, 5.84, 6.07], [8.2, 2.24, 4.44], [2.9, 1.33, 6.43]], "O": [[9.86, 3.73, 3.9], [0.96, 4.51, 10.35], [0.52, 0.06, 6.8], [3.32, 10.4, 9.07], [6.96, 6.43, 4.46], [9.49, 8.73, 2.3], [1.49, 4.67, 4.25], [1.27, 1.91, 3.3], [1.81, 3.51, 6.56], [1.42, 4.22, 1.53], [5.92, 1.61, 10.61], [4.15, 1.09, 1.96], [6.37, 8.77, 7.51], [9.2, 6.08, 9.46], [3.75, 10.3, 0.29], [3.68, 2.54, 4.38], [3.44, 9.4, 2.96], [1.76, 2.06, 8.99], [3.54, 6.93, 1.18], [8.14, 1.11, 9.32], [11.04, 9.78, 4.27], [10.56, 2.43, 10.32], [10.88, 8.61, 6.48], [7.95, 8.71, 9.98], [4.12, 8.12, 9.62], [3.71, 6.68, 3.78], [2.69, 11.11, 4.74], [8.33, 6.24, 2.16], [7.72, 9.98, 3.34], [1.55, 7.41, 10.29], [10.7, 8.18, 9.24], [6.15, 10.88, 8.89], [4.44, 1.56, 8.19], [9.28, 10.49, 7.54], [0.68, 6.41, 5.92], [10.54, 6.58, 0.18], [1.7, 8.92, 1.09], [7.97, 3.96, 10.96], [1.12, 10.29, 10.29], [5.77, 5.49, 11.36], [4.43, 10.62, 6.6], [2.58, 5.14, 8.37], [11.22, 5.3, 8.2], [9.93, 6.8, 4.3], [0.77, 7.15, 2.93], [2.0, 8.4, 4.74], [10.97, 10.91, 1.82], [8.31, 8.58, 5.29], [1.53, 1.53, 0.4], [3.98, 3.95, 2.36], [3.68, 8.25, 6.76], [6.48, 3.41, 8.9], [6.15, 0.93, 3.78], [4.09, 3.51, 10.7], [6.35, 3.74, 4.09], [9.62, 10.9, 10.61], [6.52, 8.0, 2.25], [9.36, 0.08, 4.95], [5.35, 9.4, 4.48], [8.8, 0.86, 2.52], [10.89, 2.86, 7.68], [7.56, 5.97, 7.26], [5.11, 4.89, 6.31], [10.41, 3.19, 1.3], [7.16, 10.86, 0.33], [6.27, 2.98, 1.45], [8.31, 3.81, 6.19], [6.95, 1.35, 6.7]], "Ta": [[8.05, 7.87, 3.45], [0.11, 7.75, 4.8], [2.6, 7.71, 2.58], [11.2, 6.51, 9.77], [6.85, 5.07, 5.78], [9.58, 10.62, 3.09], [3.6, 9.51, 5.11], [2.64, 9.22, 10.6], [0.5, 3.06, 0.2], [10.53, 10.46, 6.14], [7.78, 10.59, 10.05], [6.31, 1.52, 8.44], [2.25, 3.45, 3.14], [4.66, 9.26, 8.1], [5.12, 2.34, 3.04], [1.19, 3.76, 8.36], [6.0, 3.53, 10.96]]}}, "density": {"method": "The volume that VASP's r²SCAN+rVV10 gave after the learned potential's quench.", "known_error": "It was 4% from the measured density (root mean square) in 45 oxide glasses and dense films.", "g_per_cm3": 7.31}, "thermal_conductivity": {"method": "Calculated by the harmonic theory of Allen and Feldman, in r²SCAN+rVV10 without spin, by our plane-wave PAW DFT code. That relaxed the cell's atoms again at its volume, to 0.003 eV/Å, and found its force constants by perturbation theory, at 500 eV and Γ. They were interpolated to 4×4×4 wavevectors, with the long-ranged forces of the Born charges. A mode's diffusivity sums its couplings to the others by the heat flux, and we gave that sum's delta function a Gaussian's standard deviation of 0.95 meV, which is four spacings of the lower half of the modes. The modes have Bose–Einstein statistics, and the structure is frozen at every temperature. Anharmonicity, the long free paths of sound waves, any electrons' heat and a film's interfaces are left out.", "known_error": "It usually reads low, and it failed its check on films. For about 55 bulk oxide glasses at room temperature, it gave a median 0.8 of the measured value, and 0.65 to 1.1 for eight in ten. About a quarter of those were measured as diffusivities, which we multiplied by our own heat capacities. For 19 oxide and nitride films the median was 0.8 too, but that range was 0.5 to 1.6, and it predicted the changes between one laboratory's films no better than assuming none. In–Zn and In–Ga–Zn oxides read 0.45 to 0.75, and no oxide of Hf or Zr could be checked. Other temperatures are nearly unchecked, and the cold values can be much lower still, as Si₃N₄'s was at 100 K.", "at_300_k_w_per_m_k": 0.683, "along_x_y_and_z_at_300_k_w_per_m_k": [0.662, 0.65, 0.737], "by_temperature_w_per_m_k": {"100 K": 0.37, "150 K": 0.49, "200 K": 0.577, "250 K": 0.639, "300 K": 0.683, "400 K": 0.737, "500 K": 0.767, "600 K": 0.785}}, "dielectric_response": {"method": "Perturbation theory in r²SCAN+rVV10 by our DFT code, on a shifted 2×2×2 mesh, with the ions' part from the harmonic modes at Γ. One soft mode can dominate that part in a cell.", "known_error": "These weren't themselves checked against measurements. In 356 oxide cells both constants were a median 2% above those of a method in VASP, whose static constant erred by about 25% against measured oxides. That one was 1.6 to 1.8 times too high for five of nine films with much La or Zr, and only 0.4 to 0.6 of the four highest measured constants, those of Nb₂O₅, SrTa₂O₆, LaLuO₃ and a bismuth borate.", "electronic_dielectric_constant": 4.25, "static_dielectric_constant": 21.9, "mean_born_charges_e": {"La": 4.35, "O": -2.46, "Ta": 5.5}}, "run_times": ["r²SCAN+rVV10 relaxation, perturbation theory with a field and Allen–Feldman sums in our DFT code (102 atoms): 829 s on 16 vCPUs (AMD EPYC)."]}